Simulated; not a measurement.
{"step": "HCO* → CO* + H*", "face": "γ-TiAl(110)", "about": "Part of a network of reactions for the thermal atomic layer deposition of TiAl on itself. The slab was cut from the crystal at rev-vdW-DF2's lattice (a = 2.808, c = 4.064 Å), and is 8.4 Å thick, with its lowest 57% of atoms held and Al outermost. Its indices are those of the usual four-atom cell, whose a is √2 times that one. In rev-vdW-DF2 it had the lowest surface energy, by only 1 to 3%, of 8 endings of 5 low-index faces that aren't polar, each in its smallest cell, at chemical potentials midway between those of the film's equilibria with its two neighbouring solids. In rev-vdW-DF2's tests of this slab with Cl, CO and an adatom, a finer k-mesh than the energies' moved an energy of adsorption by up to 0.02 eV (1.3%), a wider cell (where the site was the same) by 0.02 eV (1.4%), and more held layers by 0.09 eV (6.0%), where the percentages are of those energies' mean size. The film is taken to be this form of the crystal, though it may grow in another, or be amorphous. The clean slab has no moment in rev-vdW-DF2, but r²SCAN+rVV10 has a magnetic state that is 5 meV an atom lower, which isn't used.", "method": "Plane-wave PAW DFT in our DFT code. rev-vdW-DF2 made the structures and vibrations, from starts that learned potentials proposed, and r²SCAN+rVV10, optB88-vdW and RPBE are single points on those structures. optB88-vdW is close kin to rev-vdW-DF2, so their agreement shows little, and RPBE has no dispersion, so it binds large fragments too weakly. A star marks what is adsorbed. Each fragment is alone in its cell on a clean face, where a film that grows is crowded and rough. Energies are electronic, with no zero-point energy unless they say so. The slab is Al48Ti36, with its lowest 48 atoms held, in a cell of 1.37 nm² by 22.5 Å, with a dipole correction. Its k-mesh is 2×2 shifted for structures and 3×3 for energies, which are extrapolated from a Gaussian smearing of 0.2 eV. Each energy had a search for lower electronic states. rev-vdW-DF2's also tested for a magnet, and the other methods have spin only where it found one. Wavenumbers are with the slab held still, so by the reduced mass the stretch of a bond to one of its atoms is too low, by up to about half where that atom is much the lighter. Reactants and products are each at their lowest found, and apart, from runs that aren't among those timed here. Atoms count as bonded within 1.22 times the sum of their covalent radii plus 0.1 Å, and hollows of different stacking aren't told apart.", "search": "The learned potential PET-MAD began 18 scans and 40 guesses with the bonds half made, and refined the lowest, which it also tried at 24 other places. Another learned potential climbed from 32 copies of the lowest tops. DFT tried 3 of the lowest paths, and a lower one may exist. Moves between sites and conformers are taken to be faster than the step. One calculator jumped between all these structures, which is the likely cause of any warning on its trajectory's energy.", "known_errors": ["Against 15 barriers of small molecules on Ru, Rh, Ir and NiAl, derived from measurements (three are those of functionals that match molecular beams, one of them RPBE), the mean absolute error was 0.41 eV (46% of the mean size) in rev-vdW-DF2, 0.50 (55%) in r²SCAN+rVV10, 0.35 (39%) in optB88-vdW and 0.16 (18%) in RPBE. On average rev-vdW-DF2 put the 7 from the gas 0.56 eV (77%) too low, the 5 splittings on the surface 0.29 eV (31%) too low and the 3 recombinations 0.28 eV (22%) too high. In rev-vdW-DF2, 29 differences between them of over 0.2 eV (0.87 on average) were 58% off, and 86% had the right sign. So rev-vdW-DF2 missed our pass mark (0.2 eV and 25%, with differences under 50% off and 85% right in sign). RPBE met it. Trends between faces are barely tested. No measured case had a halogen, a precursor or a large ligand, or was on Mo or a silicide.", "A random 162 steps were searched again on PET-MAD alone, about three times as hard and from another seed. In rev-vdW-DF2 its top was over 0.1 eV lower (about 14% of a typical barrier) in 24, and that much higher in 11. Only 10 of the lower ones were converged saddles that lead to the products, and those were at most 0.5 eV lower.", "As a test of the program alone, VASP made r²SCAN+rVV10 single points on the same structures for 1099 steps of smaller fragments without spin. Its barriers differed from our DFT code's by a mean 0.004 eV (0.6% of their mean size), and by at most 0.03."], "outcome": "The top is a saddle that was converged on DFT's forces, with a negative curvature along its mode. DFT relaxations from its two sides gave the structures before and after it. Those could stop at 0.05 eV/Å, so either may be a shelf and no true minimum.", "top_above_the_reactants_eV": {"rev-vdW-DF2": 0.55, "r²SCAN+rVV10": 0.55, "optB88-vdW": 0.65, "RPBE": 0.39, "range": "0.26 eV, 49% of their mean size (0.10 eV without RPBE)"}, "reaction_energy_eV": {"rev-vdW-DF2": -0.16, "r²SCAN+rVV10": -0.23, "optB88-vdW": -0.1, "RPBE": -0.27, "range": "0.17 eV, 89% of their mean size (0.13 eV without RPBE)", "signs": "agree"}, "rates": {"about": "By transition-state theory, at kT/h over the highest in free energy of the top and the two sides, with no tunnelling, diffusion or count of equivalent paths. Where two fragments meet, a constant is per site, and is to be multiplied by both coverages. The adsorbate's atoms vibrate harmonically on a rigid slab, with imaginary modes and those under 50 cm⁻¹ raised to that, which understates the entropy of what is loosely bound.", "°C": [200, 300, 400], "forward": {"rev-vdW-DF2_zero_point_change_to_the_top_eV": -0.15, "rev-vdW-DF2_prefactor_over_the_top_at_300_°C_per_s": "1.9e+13", "log10_rate_constant_per_s": {"rev-vdW-DF2": [8.9, 9.8, 10.3], "r²SCAN+rVV10": [8.9, 9.7, 10.3], "optB88-vdW": [7.9, 8.9, 9.6], "RPBE": [10.6, 11.1, 11.5], "range": [2.7, 2.2, 1.9], "range_without_RPBE": [1.0, 0.9, 0.7]}}, "backward": {"rev-vdW-DF2_zero_point_change_to_the_top_eV": -0.04, "rev-vdW-DF2_prefactor_over_the_top_at_300_°C_per_s": "9.1e+12", "log10_rate_constant_per_s": {"rev-vdW-DF2": [5.7, 7.0, 7.9], "r²SCAN+rVV10": [5.0, 6.4, 7.5], "optB88-vdW": [5.4, 6.7, 7.7], "RPBE": [6.3, 7.5, 8.3], "range": [1.3, 1.1, 0.8], "range_without_RPBE": [0.7, 0.6, 0.4]}}}, "in_rev-vdW-DF2": {"apart": {"HCO*": "C to 1 Al and 1 Ti; O to 1 Al and 2 Ti", "CO*": "C to 2 Al and 2 Ti; O to 1 Al", "H*": "H to 1 Al and 2 Ti"}, "along_the_path": {"before": {"eV_against_the_top_on_the_structures_mesh": -0.28, "parting_C1–H2_Å": 1.15, "bonded": "C to 1 Al and 2 Ti; H to 1 Ti; O to 1 Al and 1 Ti"}, "top": {"eV_against_the_top_on_the_structures_mesh": 0.0, "parting_C1–H2_Å": 1.55, "bonded": "C to 2 Al and 2 Ti; H to 1 Al and 1 Ti; O to 1 Al"}, "after": {"eV_against_the_top_on_the_structures_mesh": -0.69, "parting_C1–H2_Å": 2.63, "bonded": "C to 2 Al and 2 Ti; H to 1 Al and 2 Ti; O to 1 Al"}}, "at_the_top": {"bonds_to_the_slab_Å": {"C1–Ti(s)": [2.0, 2.31], "C1–Al(s)": [2.19, 2.3], "H2–Ti(s)": [1.79], "H2–Al(s)": [2.02], "O3–Al(s)": [1.9]}, "own_bonds_Å": {"C1–O3": 1.32}, "bader_charge_e": -2.19, "bader_charges_e": {"C1": -0.53, "H2": -0.39, "O3": -1.27}, "work_function_eV": {"clean": 4.29, "with_it": 4.32}, "d_band_centre_of_the_bonded_atoms_when_clean_eV": 1.13, "largest_move_of_a_slab_atom_Å": 0.4, "wavenumbers_cm-1": "806i 120 325 382 424 479 614 1181 1577", "structure_Å": "C1 0.00 0.00 0.35; H2 0.41 -1.49 0.40; O3 0.72 0.53 1.32; Ti(s) -0.04 -1.15 -1.29; Ti(s) -0.03 1.62 -1.31; Al(s) 2.28 0.30 0.25; Al(s) -2.17 0.24 0.09; Al(s) 2.07 -2.56 -0.01"}}, "run_times": ["a search for a fragment's poses with the learned potential PET-MAD (87 atoms): 212 s on 16 vCPUs (AMD EPYC).", "a search for a step's saddles with the learned potential PET-MAD (87 atoms): 799 s on 16 vCPUs (Intel Xeon).", "rev-vdW-DF2 search for a saddle and its ends in our DFT code, with the learned potential PET-MAD choosing the steps (87 atoms): 1,322 s on 16 vCPUs (Intel Xeon).", "rev-vdW-DF2 relaxation of a slab in our DFT code (84 atoms): 24 s on 16 vCPUs (AMD EPYC).", "rev-vdW-DF2 single point on a slab in our DFT code, with a search for lower electronic states, 3 runs (84 to 87 atoms): 16 to 361 s each on 16 vCPUs (AMD EPYC, Intel Xeon).", "r²SCAN+rVV10 single point on a slab in our DFT code, with a search for lower electronic states, 2 runs (84 to 87 atoms): 80 to 127 s each on 16 vCPUs (AMD EPYC).", "optB88-vdW single point on a slab in our DFT code, with a search for lower electronic states, 2 runs (84 to 87 atoms): 33 to 35 s each on 16 vCPUs (AMD EPYC).", "RPBE single point on a slab in our DFT code, with a search for lower electronic states, 2 runs (84 to 87 atoms): 23 to 51 s each on 16 vCPUs (AMD EPYC).", "searches for saddles and their ends with a learned potential, and not DFT (87 atoms): 20 s on one shared H100.", "rev-vdW-DF2 force constants of an adsorbate by finite differences in our DFT code (87 atoms): 499 s on 16 vCPUs (Intel Xeon)."]}